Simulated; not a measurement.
{"formula": "Sr2ZnGe2O7", "space_group": "P-42_1m", "property": "quasiparticle band gap", "method": {"name": "G₀W₀ from r²SCAN with the DFT code's correction for the incomplete basis and the self-energy's off-diagonal terms, without phonons or spin–orbit coupling, but for the values that name the coupling", "program": "The DFT code, with the basis correction and the off-diagonal terms from", "known_error": "In our tests on 8 compounds of Zn, G₀W₀ from r²SCAN with the basis correction and the self-energy's diagonal alone missed 4 measured band gaps by 0.3 eV on average (by 11% in the median) and by 0.6 at worst, and was too wide in 3 and too narrow in 1. It lay from 0.13 eV below to 1.20 eV above the 4 measured optical gaps, which excitons can lower, and differed from them by 18% in the median. Spin–orbit coupling was included in those tests. This record also has the off-diagonal terms, which usually narrow the gaps of Zn's oxides. With them and with spin–orbit coupling, in 3 compounds of Zn, G₀W₀ from r²SCAN missed 3 measured band gaps by 0.2 eV on average (by 9% in the median) and by 0.3 at worst, and was too wide in 2 and too narrow in 1."}, "notes": ["For the gap with spin–orbit coupling, each band edge is moved as the coupling moves it in r²SCAN.", "Excitons absorb light below this gap: by some tens of meV in a covalent semiconductor, by up to several tenths of an eV in an oxide, and by 1 to 4 eV where molecular ions or separate groups, such as NO₂⁻ or VO₄³⁻, hold them."], "caution": "Some of these results are doubtful; see the notes after them.", "structure": {"cell": {"a": 8.153, "c": 5.33}, "sites": [["Sr", "4e", 0.1651, 0.6651, 0.4932], ["Zn", "2a", 0, 0, 0], ["Ge", "4e", 0.3569, 0.8569, 0.0474], ["O", "2c", 0, 0.5, 0.8199], ["O", "4e", 0.3616, 0.8616, 0.7245], ["O", "8f", 0.082, 0.1787, 0.7931]], "relaxed_in": "r²SCAN", "starting_structure": "a measured one from the Crystallography Open Database"}, "values": {"band_gap_eV": 6.17, "gap_type": "direct, or nearly so", "valence_top_at": "Γ", "conduction_bottom_at": "Γ", "least_direct_gap_eV": 6.17, "numerical_error_eV": 0.25, "quasiparticle_weight_at_valence_top": 0.79, "quasiparticle_weight_at_conduction_bottom": 0.85, "gap_between_the_same_states_in_r²SCAN_eV": 3.8, "gap_between_the_same_states_with_bare_exchange_eV": 13.8, "band_gap_with_spin_orbit_eV": 6.17, "least_direct_gap_with_spin_orbit_eV": 6.17}, "measured": ["Measured: band gap 4.31 eV (powder, 295 K, diffuse reflectance)."], "ground_state": {"method": "r²SCAN", "program": "dft", "energy_above_hull_meV_per_atom": 0, "band_gap_eV": 3.77, "magnetic_order": "none"}, "notes_on_the_results": {"notes": ["Other k-points, in another valley or along a flat band, lie so near an edge in energy that whether the gap is direct is too close to tell. Taken at face value, the valence band is about as high at Z as at Γ.", "In r²SCAN the valence-band top is at Z, where G₀W₀'s band is too near its own top to tell which is higher.", "On 16 k-points, with the screening and the empty bands cut off at 100 eV, G₀W₀'s gap is an unconverged 5.75 eV between the two states that form the edges with the basis correction, but before the bands mix. Extrapolating the mesh, from 8 and 16 points, changes that by −0.01 eV. The DFT code's own correction for the incomplete basis, taken from two further runs on that finer mesh, one without it and one with it and with the program's own choice of bands and screening cutoff, changes it by +0.57 eV. The self-energy's off-diagonal terms, which let the bands mix, are from one more run on that mesh, and change the gap by −0.13 eV. The numerical error is about ±0.25 eV, mostly from the basis. The basis's share of that error isn't measured for this crystal, but is taken as 40% of the correction, and at least 0.25 eV. That of the mixing isn't estimated, and is left out.", "Where r²SCAN mixes Zn's filled 3d levels into the valence top, the off-diagonal terms can undo part of that and raise the top, though no second code has checked by how much.", "The weights Z, the gaps between the same states and any remark on the bands' order are for the states before they mix.", "The compact d levels of Zn converge very slowly with the basis in GW, so where they form a band edge, the gap rests on the DFT code's correction for that basis, and may be off by a few tenths of an eV. Its accuracy isn't established for Zn, where the error may be larger.", "Spin–orbit coupling changes r²SCAN's gap by under 0.02 eV.", "The quasiparticle equation is linearised, but for the off-diagonal terms' effect, which is the difference between its roots with and without them. The weights Z are from the runs without the basis correction.", "The DFT code gives the quasiparticle levels and their correction for the basis, and our own scripts extrapolate them in k-points and interpolate them onto a denser mesh of k-points."]}, "run_times": {"this_property": ["G₀W₀@r²SCAN quasiparticle energies with their ground state (24 atoms, 8 k-points, 907 bands, 100 eV screening cutoff): 88 s on 4 vCPUs (AMD EPYC).", "G₀W₀@r²SCAN quasiparticle energies with their ground state (24 atoms, 16 k-points, 907 bands, 100 eV screening cutoff): 42 s on 16 vCPUs (AMD EPYC).", "r²SCAN single point with band energies (24 atoms, 24 k-points, bands at 2 k-points): 17 s on 4 vCPUs (AMD EPYC).", "G₀W₀@r²SCAN quasiparticle energies without the basis correction, with their ground state (24 atoms, 16 k-points, 907 bands, 100 eV screening cutoff): 6.2 min on 4 vCPUs (Intel Xeon).", "G₀W₀@r²SCAN quasiparticle energies with the basis correction, with their ground state (24 atoms, 16 k-points, 565 bands, 101 eV screening cutoff): 5.3 min on 4 vCPUs (Intel Xeon).", "G₀W₀@r²SCAN quasiparticle energies with the basis correction and off-diagonal terms, with their ground state (24 atoms, 16 k-points, 565 bands, 101 eV screening cutoff): 3.2 min on 4 vCPUs (Intel Xeon).", "r²SCAN+SOC single point with band energies (24 atoms, 24 k-points, with a search for the band edges over many further k-points): 25 s on 16 vCPUs (AMD EPYC).", "Together these used 84 vCPU-minutes."]}}